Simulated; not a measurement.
{"formula": "Na2Cr2PuS6", "space_group": "C2/m", "property": "refractive index and optical absorption", "method": {"name": "r²SCAN by independent particles, moved to HSE06's gap, without excitons, local fields, phonons or spin–orbit coupling", "program": "dft", "known_error": "We have no test on magnets, and in our tests on 54 other crystals with direct gaps over 1.2 eV, it missed the refractive index measured below the gap by 3% on average."}, "notes": ["Spin–orbit coupling, which is left out, splits a partly filled f shell, and may change the gap and this spectrum markedly.", "HSE06 can open a false gap in a magnetic chalcogenide, pnictide or intermetallic compound of V, Cr, Fe, Co or Ni that is really a metal, or make a real gap far too wide: in one of our tests three times the measured one.", "The onsets share the error of HSE06's gap. We have no test on such magnets, and in our tests on four magnetic dioxides of actinides HSE06 missed the measured gap by 0.3 eV on average.", "Coordinates of k are in the reciprocal axes of the conventional cell.", "The remaining notes are on the crystal's structure and ground state.", "A partly filled 5f shell has several states in r²SCAN, and a calculation can end in one that is up to 0.1 eV per atom above the lowest, with another gap and another ranking of the magnetic orders.", "r²SCAN puts the filled 5f levels of plutonium too high and the empty ones too low, so the real gap may be much wider than r²SCAN's.", "r²SCAN can choose the wrong magnetic order, or give one to a crystal that really has none."], "caution": "Some of these results are doubtful; see the notes after them.", "values": {"refractive_index_at_long_wavelengths": 2.49, "electronic_permittivity": 6.21, "refractive_index_at_589_nm": 2.77, "refractive_index_at_589_nm_by_polarisation": {"perpendicular to the ab plane": 2.39, "along a": 2.95, "along b": 2.98}, "birefringence_at_long_wavelengths": 0.353, "birefringence_at_589_nm": 0.595, "abbe_number": null, "onset_of_direct_absorption_at_1_per_μm_eV": 2.2, "onset_above_band_gap_eV": 0.3, "onset_of_direct_absorption_at_10_per_μm_eV": 3.29, "direct_absorption_at_589_nm_per_μm": 0, "efficiency_of_an_ideal_solar_cell_0.5_μm_thick_by_direct_absorption_percent": 15.1}, "structure": {"cell": {"a": 6.224, "b": 10.97, "c": 7.038, "beta": 106.71}, "sites": [["Na", "4g", 0, 0.1612, 0], ["Cr", "4h", 0, 0.3334, 0.5], ["Pu", "2c", 0, 0, 0.5], ["S", "4i", 0.2955, 0, 0.2908], ["S", "8j", 0.2454, 0.1822, 0.7065]], "relaxed_in": "r²SCAN", "starting_structure": "a calculated one from the Alexandria database"}, "ground_state": {"method": "r²SCAN", "program": "dft", "energy_above_hull_meV_per_atom": 15, "magnetic_order": "ferromagnetic", "kind_of_order_is_decided_in_this_method": false}, "notes_on_the_results": {"notes": ["Every transition is moved up by 1.37 eV, which makes the least direct gap 2.19 eV, as in HSE06. The band gap in HSE06 is 1.90 eV, and without a phonon or the flip of a spin nothing is absorbed between the two.", "The transition across r²SCAN's least direct gap, at the zone-boundary point k = (0.5, 0.5, 0), is forbidden or nearly so: its Kane energy 2|p|²/m is under 0.01 eV. The first transition at that point whose mean Kane energy is 1 eV or more lies 2.28 eV higher.", "Some polarisation reaches 1 per μm at 2.19 eV, and at 2.39 eV all of them do, a spread of 0.19 eV. The first polarisation lies along b and the last perpendicular to the ab plane, 90° apart.", "Up to 9 eV, the mean ε₂, smoothed by 0.1 eV, has peaks of 1.1 at 2.3 eV, 7.7 at 4.7 eV and 6.6 at 6.1 eV.", "The mean index rises by 0.1050 from 656 to 486 nm, for an Abbe number of 16.9, which doesn't count, since the crystal absorbs at or near those wavelengths.", "The mean indices, the absorption, its onsets and the efficiency are from n and k averaged over the three principal polarisations, whose permittivities are the eigenvalues of the complex tensor. The electronic permittivity is the mean of those eigenvalues in the static limit, and so needn't be the mean index squared.", "Sunlight (AM1.5G) offers 17.0 mA/cm² above the band gap of 1.90 eV, of which a film 500 nm thick on a mirror, with no reflection at its front, absorbs 10.3 by direct transitions. With only the radiative loss of a perfect absorber with that gap, a film's efficiency would be 15.1%. That is as uncertain as the absorption near the edge.", "The shift exceeds the gap that it corrects, so the strength of the absorption near the edge is uncertain. Where that absorption is strong, the index is uncertain too, even at long wavelengths. In a magnet one shift for all transitions is crude, and those within an ion's own shell, which colour many such crystals, are missing. With Pu, spin–orbit coupling could lower the edge by anything from almost nothing to about 1.2 eV, and no value from this spectrum is corrected for that. If p, d or f levels of Pu form a band edge, spin–orbit coupling mixes them, which can brighten a weak or forbidden transition, though not one that parity forbids, and can shrink the spread between polarisations. r²SCAN misplaces the f levels of Pu, so the transitions from or to them are unreliable.", "The remaining notes are on the crystal's structure and ground state.", "The ground state's moments on plutonium are the spins alone, without the orbital moments that spin–orbit coupling brings. The real moments on plutonium, and their order, may be quite different, or they may vanish.", "The magnetic order is undecided, since the states that were compared may fill their orbitals differently."]}, "run_times": {"this_property": ["HSE06 single point with band energies, 2 runs (11 atoms, 36 k-points, bands at 6 k-points, spin-polarised): 4.7 to 5.3 min each on 16 vCPUs (Intel Xeon).", "PBEsol+U single point, 6 runs (11 atoms, 18 k-points, spin-polarised): 17 to 26 s each on 4 vCPUs (Intel Xeon), summing to 2.2 min.", "PBEsol+U search for the lowest filling of the orbitals (11 atoms, 18 k-points, spin-polarised, light settings): 24 s on 4 vCPUs (Intel Xeon).", "r²SCAN single point with independent-particle optics, 2 runs (11 atoms, 180 k-points, spin-polarised): 37 s (1 k-point for the optics, 39 empty bands) and 10 min (67 empty bands, k·p interpolation between the k-points) on 16 vCPUs.", "Together these used 5.7 vCPU-hours."]}}